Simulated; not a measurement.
{"formula": "SiC", "space_group": "R3m", "property": "Bader charges", "method": {"name": "r²SCAN, with Bader's analysis of the density", "program": "our DFT code", "known_error": "In our tests on over 100 crystals, our DFT code's and VASP's mean charges of an element differed by 0.01 e in the median, and by about 0.3 e at most, in perchlorates, where our DFT code's match a calculation with all the electrons."}, "notes": ["A Bader charge is not an oxidation state: in a salt it's usually smaller, and in an alloy it also counts how the atoms share the space.", "Our own script averages the atoms' charges, and gives any maximum of the density on a bond between two like atoms of a non-metal or metalloid to those atoms.", "The remaining notes are on the crystal's structure and ground state.", "The gap in r²SCAN is typically 20 to 30% too narrow, by our tests."], "caution": "The crystal's structure or ground state is in some doubt; see the notes after the results.", "values": {"mean_charges_e": {"Si": 2.88, "C": -2.88}, "mean_basin_volumes_Å3": {"Si": 4.3, "C": 16.4}}, "structure": {"cell": {"a": 3.078, "c": 128.457}, "sites": [["Si", "3a", 0, 0, 0], ["Si", "3a", 0, 0, 0.0392], ["Si", "3a", 0, 0, 0.0784], ["Si", "3a", 0, 0, 0.1177], ["Si", "3a", 0, 0, 0.1569], ["Si", "3a", 0, 0, 0.1961], ["Si", "3a", 0, 0, 0.2353], ["Si", "3a", 0, 0, 0.2745], ["Si", "3a", 0, 0, 0.3138], ["Si", "3a", 0, 0, 0.3922], ["Si", "3a", 0, 0, 0.4706], ["Si", "3a", 0, 0, 0.549], ["Si", "3a", 0, 0, 0.6275], ["Si", "3a", 0, 0, 0.6863], ["Si", "3a", 0, 0, 0.7647], ["Si", "3a", 0, 0, 0.8432], ["Si", "3a", 0, 0, 0.9216], ["C", "3a", 0, 0, 0.0147], ["C", "3a", 0, 0, 0.0539], ["C", "3a", 0, 0, 0.0931], ["C", "3a", 0, 0, 0.1324], ["C", "3a", 0, 0, 0.1716], ["C", "3a", 0, 0, 0.2108], ["C", "3a", 0, 0, 0.25], ["C", "3a", 0, 0, 0.2892], ["C", "3a", 0, 0, 0.3285], ["C", "3a", 0, 0, 0.4069], ["C", "3a", 0, 0, 0.4854], ["C", "3a", 0, 0, 0.5638], ["C", "3a", 0, 0, 0.6422], ["C", "3a", 0, 0, 0.701], ["C", "3a", 0, 0, 0.7795], ["C", "3a", 0, 0, 0.8579], ["C", "3a", 0, 0, 0.9363]], "relaxed_in": "r²SCAN", "starting_structure": "a measured one from the Crystallography Open Database"}, "ground_state": {"method": "r²SCAN", "program": "our DFT code", "energy_above_hull_meV_per_atom": 0, "magnetic_order": "none"}, "notes_on_the_results": {"notes": ["The remaining notes are on the crystal's structure and ground state.", "Another structure of this formula is level with the crystal within the error of its estimate. The estimate rests on a stored DFT result in VASP's r²SCAN, shifted by a fit to the scale of our DFT code's r²SCAN. Only the shift depends on a structure that a learned potential relaxed."]}, "run_times": {"this_property": ["Our DFT code, r²SCAN single point with Bader charges (34 atoms, 169 k-points): 35 s on 16 vCPUs (AMD EPYC)."]}}